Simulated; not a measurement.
{"formula": "TiO2", "space_group": "Pnma", "property": "band gap under pressure", "method": {"name": "r²SCAN, from cells of slightly less and more volume with the shape and atoms relaxed, at 0 K", "program": "dft", "known_error": "In our tests of r²SCAN on nine mostly stiff crystals without moments, the gap's dE/d ln V was on average 1.0 eV from the measured one and its dE/dP 7 meV per GPa, though a soft crystal's error per GPa can be many times that."}, "notes": ["The remaining notes are on the crystal's structure and ground state.", "A crystal with this formula and space group has been made, but this one began from another, predicted structure, and needn't have the same arrangement of atoms.", "In a wide-gap oxide of Ti, V, Nb, Ta, Mo or W, the gap in r²SCAN is typically 0 to 15% below the measured edge of absorption, by our tests."], "caution": "Some of these results are doubtful; see the notes after them.", "structure": {"cell": {"a": 5.857, "b": 3.723, "c": 9.036}, "sites": [["Ti", "4c", 0.0061, 0.25, 0.1356], ["O", "4c", 0.5359, 0.25, 0.5829], ["O", "4c", 0.2736, 0.25, 0.2265]], "relaxed_in": "r²SCAN", "starting_structure": "a calculated one from the Open Quantum Materials Database"}, "values": {"gap_slope_with_pressure_meV_per_GPa": null, "gap_slope_with_log_volume_eV": null, "least_direct_gap_slope_with_log_volume_eV": null, "hydrostatic_bulk_modulus_GPa": null}, "ground_state": {"method": "r²SCAN", "program": "dft", "energy_above_hull_meV_per_atom": 67, "band_gap_eV": 3.56, "magnetic_order": "none"}, "notes_on_the_results": {"notes": ["Under pressure the structure rearranges, with atoms moving by up to 0.21 Å, so the numbers that follow may be far off, and don't count as results. With 2% less and more volume (steps of 0.02 in ln V), and the shape and atoms relaxed, the pressure changes by +0.17 and −0.75 GPa, which is a bulk modulus of 23.0 GPa. Each 1% of volume changes a by 0.88%, b by 0.35% and c by −0.23%. The r²SCAN gap changes by +14 meV when squeezed and by −146 meV when stretched. Those make no single slope. The squeezed side alone gives a dE/d ln V of −0.72 eV and the stretched side −7.31, and neither counts as a result. The least direct gap changes by −45 meV when squeezed and by −106 meV when stretched. Those make no single slope. The squeezed side alone gives a dE/d ln V of 2.23 eV and the stretched side −5.28, and neither counts as a result.", "The remaining notes are on the crystal's structure and ground state.", "The crystal's relaxation moved far from the starting structure.", "The crystal lies 67 meV per atom above another structure of this formula, a measured one (COD 7206075) in space group I4_1/amd."]}, "run_times": {"this_property": ["r²SCAN relaxation in a fixed cell, 8 runs (12 atoms, 210 k-points): from 13 s (6 steps) to 25 s (5 steps) on 16 vCPUs (Intel Xeon), summing to 2.5 min.", "r²SCAN single point with band energies, 3 runs (12 atoms, 48 k-points): from 18 s (bands at 44 k-points) to 24 s (bands at 60 k-points) on 4 vCPUs (Intel Xeon), summing to 64 s.", "Together these used 45 vCPU-minutes."]}}